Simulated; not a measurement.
{"formula": "CaBiO3", "space_group": "P2_1/c", "property": "relaxed structure and formation energy", "method": {"name": "r²SCAN", "program": "dft", "known_error": "On oxides and halides in our tests, it missed measured formation enthalpies by 0.07 eV per atom and volumes by 1% on average. Its competing phases and elements may have used any of our builds. Put on one zero, their energies agreed within 0.13 meV per atom in nine of ten, but about one magnetic run in fifty ended in another state."}, "notes": ["The values with spin–orbit coupling rest on a further run, with no atom moved. All the others leave it out. In our tests on four compounds of Pb, formation energies lay 0.12 eV per atom below measured enthalpies on average without the coupling, and 0.03 below with it.", "The hull is built from a list of measured and predicted phases of these elements, in the same method. Most of those were relaxed by a learned potential and then loosely by DFT, which in a few left the potential's cell as it was.", "Without spin–orbit coupling, which lowers free atoms of Tl, Pb, Bi and Po, the cohesive energy is too high.", "A label such as Bi1 counts that element's sites, in the structure's order.", "The formation energy is relative to fcc Ca, rhombohedral Bi and O₂ molecules.", "The relaxed crystal is itself among the listed phases, one from the Materials Project.", "With spin–orbit coupling a gap in r²SCAN is usually too narrow, so it needn't be nearer the real one than the gap without."], "values": {"formation_energy_eV_per_atom": -1.996, "energy_above_hull_meV_per_atom": 20, "cohesive_energy_eV_per_atom": 4.57, "band_gap_eV": 1.03, "gap_is_direct": false, "least_direct_gap_eV": 1.62, "density_g_per_cm3": 6.87, "volume_Å3_per_atom": 14.37, "magnetic_order": "none", "formation_energy_with_spin_orbit_eV_per_atom": -1.899, "band_gap_with_spin_orbit_eV": 0.93, "least_direct_gap_with_spin_orbit_eV": 1.52, "dimensions_of_bonding": 3, "is_polar": false, "nearest_neighbours_Å": {"Bi–O": 2.1, "Ca–O": 2.33}, "neighbours": {"Ca": "8 O at 2.33 to 3.13 Å [1 more O at 3.62 Å]", "Bi1": "6 O (2 at 2.29, 2 at 2.34 and 2 at 2.37 Å) [BiO₆ octahedron, angles 84 to 96°]", "Bi2": "6 O (2 at 2.10 and 4 at 2.13 Å) [BiO₆ octahedron]", "O1": "2 Bi at 2.10 and 2.29 Å and 3 Ca (1 at 2.35, 1 at 2.78 and 1 at 2.92 Å)", "O2": "2 Bi at 2.13 and 2.34 Å and 3 Ca (1 at 2.35, 1 at 2.66 and 1 at 3.13 Å)", "O3": "2 Bi at 2.13 and 2.37 Å and 2 Ca at 2.33 and 2.41 Å"}, "shortest_distances_of_other_pairs_Å": {"Ca–Bi": 3.35}, "lowest_mixture_of_other_formulas": [{"formula": "Ca4Bi2O9", "space_group": "P2_1/c", "share_of_atoms": 0.643, "formation_energy_eV_per_atom": -2.258, "structure_is_by_analogy": true}, {"formula": "CaBi2O4", "space_group": "C2/c", "share_of_atoms": 0.2, "formation_energy_eV_per_atom": -1.875, "structure_is_from": "the Materials Project"}, {"formula": "Bi4O7", "space_group": "P-1", "share_of_atoms": 0.157, "formation_energy_eV_per_atom": -1.197, "structure_is_from": "the Materials Project"}], "energy_above_that_mixture_meV_per_atom": 19}, "structure": {"cell": {"a": 5.744, "b": 6.014, "c": 10.081, "beta": 124.41}, "sites": [["Ca", "4e", 0.228, 0.0566, 0.7445], ["Bi", "2a", 0, 0, 0], ["Bi", "2d", 0.5, 0, 0.5], ["O", "4e", 0.1395, 0.1807, 0.4393], ["O", "4e", 0.2458, 0.7087, 0.4213], ["O", "4e", 0.3971, 0.0692, 0.265]], "relaxed_in": "r²SCAN", "before_relaxation": {"source": "a calculated one from the Open Quantum Materials Database", "space_group": "P2_1", "cell": {"a": 5.74, "b": 6.018, "c": 8.258, "beta": 90.41}, "sites": [["Ca", "2a", 0.2284, 0, 0.0098], ["Ca", "2a", 0.2576, 0.8841, 0.5], ["Bi", "2a", 0.2497, 0.4429, 0.2489], ["Bi", "2a", 0.2627, 0.4402, 0.7512], ["O", "2a", 0.0324, 0.7528, 0.1791], ["O", "2a", 0.0936, 0.7434, 0.8174], ["O", "2a", 0.1223, 0.5074, 0.5134], ["O", "2a", 0.3963, 0.3635, 0.9874], ["O", "2a", 0.4216, 0.1087, 0.3017], ["O", "2a", 0.4376, 0.1515, 0.6602]]}}, "notes_on_the_results": {"notes": ["DFT reaches this structure both by itself and after a learned potential has taken the relaxation's first steps. No distortion of lower symmetry was looked for, except any that an order of spins or orbitals brings, so the crystal may be unstable against one.", "The crystal's relaxation began in space group P2_1 with 20 atoms in the primitive cell, and ended within 0.03 Å of the higher symmetry of space group P2_1/c.", "Through its 8 O, Ca shares faces with 2 Bi, edges with 4 Ca and 4 Bi, and corners with 6 Ca and 2 Bi. Through its 6 O, each Bi shares faces with 2 Ca, edges with 4 Ca, and corners with 2 Ca and 6 Bi (Bi–O–Bi 135 to 142°).", "The crystal lies 20 meV per atom above another structure of this formula, one from OQMD in space group R3. That structure has a formation energy of −2.016 eV per atom and 14.8 Å³ per atom, and is listed with 10 atoms in its primitive cell. On its own mesh of k-points, that structure's gap is 2.3 eV in r²SCAN.", "No moments survive from a start with parallel spins.", "The band gap is indirect, from the zone-boundary point k = (0.5, 0.5, 0) to the zone-boundary point k = (0.5, 0, 0). The least direct gap lies at the zone-boundary point k = (0.5, 0, 0). Here k is in the reciprocal axes of the conventional cell.", "At its size, the gap in r²SCAN is typically 20 to 40% too narrow, by our tests, and can be under half the real one."]}, "run_times": {"relaxation_and_ground_state": ["The learned potential PET-MAD, first guess at the structure, which DFT may not use (20 atoms): 16 s on 4 vCPUs (AMD EPYC).", "r²SCAN single point, 3 runs (20 atoms): from 19 s (24 k-points) to 44 s (36 k-points, spin-polarised) on 4 vCPUs (AMD EPYC), summing to 95 s.", "r²SCAN relaxation, 3 runs (20 atoms): from 15 s (24 k-points, 9 steps) to 24 s (140 k-points, 2 steps) on 16 vCPUs (AMD EPYC), summing to 59 s.", "r²SCAN single point with band energies, 2 runs (20 atoms, 36 k-points): 15 s (bands at 47 k-points) and 28 s (bands at 98 k-points) on 16 vCPUs (AMD EPYC).", "r²SCAN single point with band energies (20 atoms, 36 k-points, bands at 15 k-points): 28 s on 4 vCPUs (AMD EPYC).", "r²SCAN+SOC single point with band energies, 2 runs (20 atoms, 24 k-points): 30 s (bands at 13 k-points) and 49 s (with a search for the band edges over many further k-points) on 16 vCPUs (AMD EPYC).", "Together these used 58 vCPU-minutes."]}}